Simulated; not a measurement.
{"formula": "V13W3", "space_group": "Amm2", "property": "electric field gradients and quadrupole couplings", "method": {"name": "r²SCAN", "program": "dft", "known_error": "In our tests on 74 crystals, 83 quadrupole couplings of various elements lay typically 10% from the measured ones, and within 25% four times in five, though small ones can be far off."}, "notes": ["The gradients are for atoms at rest. Vzz is the tensor's principal value of largest size. A coupling is the size of eQVzz/h, for the isotope's tabulated quadrupole moment Q (Stone, IAEA, INDC(NDS)-0833, 2021). A site's number counts its element's sites in the structure's order.", "Spin–orbit coupling is left out, which can move the gradients at and beside W. In our tests it moved some heavy elements' by next to nothing, and Bi's in Bi₂Se₃ by over half.", "We haven't compared a gradient at W1 and W2 with measurement, so the known error doesn't cover it."], "caution": "Some of these results are doubtful; see the notes after them.", "values": {"sites": {"V1": {"Vzz_1e21_V_per_m2": 0.93, "asymmetry": 0.89, "Vzz_axis": "along b", "isotope": "51V", "quadrupole_coupling_size_MHz": 1.17, "highest_NQR_line_MHz": 0.23}, "V2": {"Vzz_1e21_V_per_m2": -0.88, "asymmetry": 0.89, "Vzz_axis": "along c", "isotope": "51V", "quadrupole_coupling_size_MHz": 1.1, "highest_NQR_line_MHz": 0.216}, "V3": {"Vzz_1e21_V_per_m2": 1.13, "asymmetry": 0.25, "Vzz_axis": "along b", "isotope": "51V", "quadrupole_coupling_size_MHz": 1.43, "highest_NQR_line_MHz": 0.304}, "V4": {"Vzz_1e21_V_per_m2": -0.91, "asymmetry": 0.62, "Vzz_axis": "at 13° to its shortest bond (to V)", "isotope": "51V", "quadrupole_coupling_size_MHz": 1.14, "highest_NQR_line_MHz": 0.235}, "V5": {"Vzz_1e21_V_per_m2": -0.92, "asymmetry": 0.33, "Vzz_axis": "at 37° to its shortest bond (to V)", "isotope": "51V", "quadrupole_coupling_size_MHz": 1.16, "highest_NQR_line_MHz": 0.245}, "V6": {"Vzz_1e21_V_per_m2": -0.77, "asymmetry": 0.75, "Vzz_axis": "along b", "isotope": "51V", "quadrupole_coupling_size_MHz": 0.964, "highest_NQR_line_MHz": 0.194}, "V7": {"Vzz_1e21_V_per_m2": -0.8, "asymmetry": 0.57, "Vzz_axis": "at 13° to its shortest bond (to V)", "isotope": "51V", "quadrupole_coupling_size_MHz": 1.01, "highest_NQR_line_MHz": 0.208}, "W1": {"Vzz_1e21_V_per_m2": 6.14, "asymmetry": 1.0}, "W2": {"Vzz_1e21_V_per_m2": -5.48, "asymmetry": 0.59}}}, "structure": {"cell": {"a": 6.049, "b": 8.474, "c": 8.589}, "sites": [["V", "2a", 0, 0, 0], ["V", "2a", 0, 0, 0.4932], ["V", "2b", 0.5, 0, 0.4942], ["V", "4c", 0.2485, 0, 0.2491], ["V", "4d", 0, 0.248, 0.2467], ["V", "4e", 0.5, 0.2479, 0.2477], ["V", "8f", 0.2484, 0.2492, 0.4969], ["W", "2b", 0.5, 0, 0.0014], ["W", "4c", 0.2484, 0, 0.7448]], "relaxed_in": "r²SCAN", "starting_structure": "a calculated one from the Alexandria database"}, "ground_state": {"method": "r²SCAN", "program": "dft", "energy_above_hull_meV_per_atom": 15, "magnetic_order": "none"}, "notes_on_the_results": {"notes": ["At V1, a coarser mesh of k-points changes the gradient by 6%.", "At V2, a coarser mesh of k-points changes the gradient by 5%.", "At V6, a coarser mesh of k-points changes the gradient by 8%.", "By Löwdin's projections, V1's d orbitals hold 4.00 electrons, and dxy + dx²−y² − (dxz + dyz)/2 − dz² is −0.01, with z along the axis of Vzz; V3's d orbitals hold 4.01 electrons, and dxy + dx²−y² − (dxz + dyz)/2 − dz² is 0.00, with z along the axis of Vzz; V5's d orbitals hold 4.01 electrons, and dxy + dx²−y² − (dxz + dyz)/2 − dz² is −0.02, with z along the axis of Vzz. These counts move charge from anions to cations, so they compare only between sites with like neighbours, and to about 0.03 electron. A positive imbalance makes Vzz more positive, but uneven p orbitals, which aren't counted, often outweigh it.", "At W1 and W2, a coarser mesh of k-points may change the gradient by up to a quarter, or by 0.04 × 10²¹ V/m² where it is small.", "Where the asymmetry is near 1, Vzz's sign and axis say little."]}, "run_times": {"this_property": ["r²SCAN single point with electric field gradients, 2 runs (16 atoms): 21 s (384 k-points) and 47 s (864 k-points) on 16 vCPUs (AMD EPYC).", "r²SCAN single point (16 atoms, 384 k-points): 39 s on 16 vCPUs (AMD EPYC).", "Together these used 29 vCPU-minutes."]}}